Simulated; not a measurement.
{"formula": "Cs3Ge2Br7", "space_group": "I4/mmm", "property": "relaxed structure and formation energy", "method": {"name": "r²SCAN+rVV10", "program": "dft"}, "notes": ["A learned potential took the relaxation's first steps, and DFT finished it. No distortion of lower symmetry was looked for, except any that an order of spins or orbitals brings, so the crystal may be unstable against one.", "The hull is built from a list of measured and predicted phases of these elements, in the same method. Most of those were relaxed by a learned potential and then loosely by DFT, which in a few left the potential's cell as it was.", "A label such as Cs1 counts that element's sites, in the structure's order.", "The formation energy is relative to bcc Cs, diamond Ge and solid Br₂.", "Our list of phases has no other structure of this formula, so none was compared."], "caution": "Some of these results are doubtful; see the notes after them.", "structure": {"cell": {"a": 5.484, "c": 28.688}, "sites": [["Cs", "2a", 0, 0, 0], ["Cs", "4e", 0, 0, 0.1813], ["Ge", "4e", 0, 0, 0.4019], ["Br", "2b", 0, 0, 0.5], ["Br", "4e", 0, 0, 0.3061], ["Br", "8g", 0, 0.5, 0.0951]], "relaxed_in": "r²SCAN+rVV10", "before_relaxation": {"source": "a calculated one from the Alexandria database", "space_group": "I4/mmm", "cell": {"a": 5.615, "c": 29.299}, "sites": [["Cs", "2a", 0, 0, 0], ["Cs", "4e", 0, 0, 0.1811], ["Ge", "4e", 0, 0, 0.4019], ["Br", "2b", 0, 0, 0.5], ["Br", "4e", 0, 0, 0.3073], ["Br", "8g", 0, 0.5, 0.0957]]}}, "values": {"formation_energy_eV_per_atom": -1.367, "energy_above_hull_meV_per_atom": 9, "cohesive_energy_eV_per_atom": 3.1, "band_gap_eV": 1.08, "gap_is_direct": true, "least_direct_gap_eV": 1.08, "density_g_per_cm3": 4.25, "volume_Å3_per_atom": 35.95, "magnetic_order": "none", "dimensions_of_bonding": 3, "is_polar": false, "nearest_neighbours_Å": {"Ge–Br": 2.74, "Cs–Br": 3.58}, "neighbours": {"Cs1": "12 Br (8 at 3.87 and 4 at 3.88 Å) [CsBr₁₂ cuboctahedron]", "Cs2": "9 Br (1 at 3.58, 4 at 3.69 and 4 at 3.90 Å)", "Ge": "6 Br (4 at 2.74, 1 at 2.75 and 1 at 2.81 Å) [GeBr₆ octahedron]", "Br1": "2 Ge at 2.81 Å (180° apart) and 4 Cs at 3.88 Å", "Br2": "1 Ge at 2.75 Å and 5 Cs (1 at 3.58 and 4 at 3.90 Å)", "Br3": "2 Ge at 2.74 Å (176° apart) and 4 Cs (2 at 3.69 and 2 at 3.87 Å)"}, "lowest_mixture_of_other_formulas": [{"formula": "CsGeBr3", "space_group": "R3m", "share_of_atoms": 0.833, "formation_energy_eV_per_atom": -1.239, "structure_is_from": "the Materials Project"}, {"formula": "CsBr", "space_group": "Pm-3m", "share_of_atoms": 0.167, "formation_energy_eV_per_atom": -2.06, "structure_is_from": "the Materials Project"}], "energy_above_that_mixture_meV_per_atom": 9}, "notes_on_the_results": {"notes": ["Through its 6 Br, Ge shares corners with 5 Ge (Ge–Br–Ge 176 to 180°). That count leaves out Cs.", "The relaxed crystal is itself among the listed phases, one from Alexandria.", "No moments survive from a start with parallel spins.", "The band gap is direct, at the zone-boundary point k = (0.5, 0.5, 0). Here k is in the reciprocal axes of the conventional cell.", "At its size, the gap in r²SCAN+rVV10 is typically 20 to 40% too narrow, by our tests, and can be under half the real one."], "on_the_method": {"known_error": "On compounds with a large volume per atom in our tests, it missed measured formation enthalpies by 0.06 eV per atom and volumes by 1.7% on average. Its competing phases and elements may have used any of our builds. Put on one zero, their energies agreed within 0.13 meV per atom in nine of ten, but about one magnetic run in fifty ended in another state."}}, "run_times": {"relaxation_and_ground_state": ["The learned potential PET-MAD, first guess at the structure, which DFT may not use (12 atoms): 10 s on 4 vCPUs (Intel Xeon).", "r²SCAN+rVV10 single point (12 atoms, 25 k-points, spin-polarised): 14 s on 4 vCPUs (Intel Xeon).", "r²SCAN+rVV10 relaxation (12 atoms, 25 k-points, 7 steps): 13 s on 4 vCPUs (AMD EPYC).", "r²SCAN+rVV10 relaxation (12 atoms, 100 k-points, 3 steps): 6 s on 16 vCPUs (AMD EPYC).", "r²SCAN+rVV10 single point with band energies (12 atoms, 25 k-points, bands at 29 k-points): 5 s on 16 vCPUs (AMD EPYC).", "r²SCAN+rVV10 single point with band energies, 5 runs (12 atoms, 25 k-points, bands at 7 k-points): 6 to 14 s each on 4 vCPUs, summing to 41 s.", "Together these used 8.1 vCPU-minutes."]}}